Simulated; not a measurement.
{"formula": "SnGeS3", "space_group": "P2_1/c", "property": "relaxed structure and ground state", "method": {"name": "r²SCAN", "program": "VASP 6.6.1", "in_general": "The crystal is relaxed with density functional theory in VASP, a plane-wave PAW code, using r²SCAN, a meta-GGA functional, with spin. DFT starts from a learned potential's guess (PET-MAD or PET-OMat) where that lies near the starting structure, and from the starting structure too where the guess goes far. A few collinear magnetic orders are tried wherever a moment survives, and the relaxation keeps the starting symmetry unless such an order lowers it. All this is at 0 K, for perfectly ordered crystals, without zero-point energy, spin–orbit coupling, a Hubbard U or long-range dispersion forces. VASP gives the energies, forces and stresses, and our own optimiser moves the atoms and the cell, with the stress corrected for the finite cutoff."}, "values": {"volume_Å3_per_atom": 26.63, "density_g_per_cm3": 3.59, "formation_energy_eV_per_atom": -0.448, "cohesive_energy_eV_per_atom": 3.62, "band_gap_eV": 1.95, "least_direct_gap_eV": 1.97, "magnetic_order": "none"}, "structure": {"cell": {"a": 7.536, "b": 10.723, "c": 6.853, "beta": 105.94}, "sites": [["Sn", "4e", 0.129, 0.0613, 0.2832], ["Ge", "4e", 0.3044, 0.7199, 0.4857], ["S", "4e", 0.0524, 0.666, 0.9037], ["S", "4e", 0.213, 0.5236, 0.4272], ["S", "4e", 0.5027, 0.2307, 0.7]], "relaxed_in": "r²SCAN", "starting_structure": "a measured one from the Crystallography Open Database", "before_relaxation": {"space_group": "P2_1/c", "cell": {"a": 7.27, "b": 10.197, "c": 6.846, "beta": 105.34}, "sites": [["Sn", "4e", 0.1247, 0.0815, 0.2738], ["Ge", "4e", 0.3189, 0.7084, 0.4967], ["S", "4e", 0.0519, 0.6783, 0.9191], ["S", "4e", 0.2241, 0.5054, 0.4132], ["S", "4e", 0.4874, 0.2158, 0.6856]]}}, "measured": ["Measured at an unlisted temperature: a = 7.270 Å, b = 10.197 Å, c = 6.846 Å and β = 105.34° (Sejkora et al., European Journal of Mineralogy, 2001; COD 9005509). The relaxed volume is 8.8% larger. In the measured cell, the relaxed fractional coordinates put every atom within 0.24 Å of its measured place."], "notes_on_the_results": {"notes": ["Relaxed SnGeS₃: space group P2_1/c, 20 atoms in the primitive cell, 26.63 Å³ per atom, 3.59 g/cm³", "Neighbours: Sn has 5 S at 2.62 to 3.33 Å [2 more S at 3.76 to 3.87 Å]. Ge has 4 S at 2.20 to 2.25 Å [GeS₄ tetrahedron, angles 101 to 120°]. S1 has 1 Ge at 2.20 Å and 3 Sn (1 at 2.69, 1 at 3.06 and 1 at 3.33 Å). S2 has 1 Ge at 2.22 Å and 2 Sn at 2.62 and 2.83 Å. S3 has 2 Ge at 2.24 and 2.25 Å (102° apart). The shortest Ge–Ge distance is 3.49 Å and Sn–Ge 3.69 Å.", "The strongest bonds, judged by their lengths, form layers, and the shortest contact between those is Sn–S at 3.76 Å.", "DFT ends in this structure both from the starting structure and from a learned potential's guess.", "Formation energy: −0.448 eV per atom, from grey Sn (space group Fd-3m), Ge (space group Fd-3m) and orthorhombic S₈ (space group Fddd).", "Magnetism: no moments survive from a start with parallel spins.", "Band gap (r²SCAN): 1.95 eV, indirect, from the zone-boundary point k = (0.5, 0, 0) to a point near k = (0.2, 0, −0.13). The least direct gap is 1.97 eV, at the zone-boundary point k = (0.5, 0, 0). Here k is in the reciprocal axes of the conventional cell."]}, "run_times": {"this_calculation": ["VASP, r²SCAN single point, 2 runs (20 atoms, 12 k-points, spin-polarised, light settings): 8.2 to 8.6 min each on 4 vCPUs (Intel Xeon).", "The learned potential PET-OMat, finite-difference Hessian to precondition DFT's relaxation, 3 runs (20 atoms): 11 to 12 s each on 4 vCPUs (AMD EPYC), summing to 34 s.", "VASP, r²SCAN relaxation, 3 runs (20 atoms): from 8.1 min (40 k-points, 3 steps) to 19 min (8 k-points, 9 steps) on 16 vCPUs (AMD EPYC), summing to 36 min.", "VASP, r²SCAN single point with band energies (20 atoms, 20 k-points, bands at 98 k-points): 18 min on 16 vCPUs (AMD EPYC).", "Together these used 16 vCPU-hours."]}}